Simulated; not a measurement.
{"formula": "YbOsSi", "space_group": "P4/nmm", "property": "relaxed structure and formation energy", "method": {"name": "r²SCAN", "program": "dft", "known_error": "On alloys and other crystals with few anions or none in our tests, it missed measured formation enthalpies by 0.05 eV per atom and volumes by 1.5% on average. Its competing phases and elements may have used any of our builds. Put on one zero, their energies agreed within 0.13 meV per atom in nine of ten, but about one magnetic run in fifty ended in another state."}, "notes": ["The hull is built from a list of measured and predicted phases of these elements, in the same method. Most of those were relaxed by a learned potential and then loosely by DFT, which in a few left the potential's cell as it was.", "In our tests the cohesive energies of 22 transition metals missed by 0.4 eV per atom on average, and a compound carries its elements' errors in proportion.", "The states at the Fermi level are averaged over about 0.1 eV.", "The formation energy is relative to fcc Yb, hcp Os and diamond Si.", "r²SCAN binds trivalent Yb too weakly, by about 0.6 eV for each Yb atom beyond its usual error, and divalent YbCl₂ by 0.4, in our tests against measurement. It also puts Yb's filled 4f levels too high, which narrows the gap of a compound of divalent Yb or closes it."], "structure": {"origin_choice": 2, "cell": {"a": 4.226, "c": 6.47}, "sites": [["Yb", "2c", 0.25, 0.25, 0.3233], ["Os", "2a", 0.75, 0.25, 0], ["Si", "2c", 0.25, 0.25, 0.8159]], "relaxed_in": "r²SCAN", "before_relaxation": {"source": "a calculated one from the Open Quantum Materials Database", "space_group": "P4/nmm", "origin_choice": 2, "cell": {"a": 4.256, "c": 6.599}, "sites": [["Yb", "2c", 0.25, 0.25, 0.3177], ["Os", "2a", 0.75, 0.25, 0], ["Si", "2c", 0.25, 0.25, 0.8223]]}}, "values": {"formation_energy_eV_per_atom": -0.619, "energy_above_hull_meV_per_atom": 4, "cohesive_energy_eV_per_atom": 5.56, "band_gap_eV": 0.0, "states_at_fermi_level_per_eV_per_atom": 0.91, "unenhanced_sommerfeld_coefficient_mJ_per_K2_per_mol_of_atoms": 2.15, "density_g_per_cm3": 11.25, "volume_Å3_per_atom": 19.26, "magnetic_order": "none", "list_of_orders": [{"order": "no moments", "energy_meV_per_magnetic_atom": -0.9}, {"order": "parallel spins", "energy_meV_per_magnetic_atom": 0}], "formation_energy_with_spin_orbit_eV_per_atom": -0.623, "band_gap_with_spin_orbit_eV": 0.0, "states_at_fermi_level_with_spin_orbit_per_eV_per_atom": null, "dimensions_of_bonding": 3, "is_polar": false, "nearest_neighbours_Å": {"Os–Si": 2.43, "Yb–Os": 2.97}, "neighbours": {"Yb": "4 Os at 2.97 Å, 6 Si (4 at 3.12, 1 at 3.19 and 1 at 3.28 Å) and 4 Yb at 3.76 Å", "Os": "4 Si at 2.43 Å, 4 Yb at 2.97 Å and 4 Os at 2.99 Å", "Si": "4 Os at 2.43 Å and 6 Yb (4 at 3.12, 1 at 3.19 and 1 at 3.28 Å)"}, "shortest_distances_of_other_pairs_Å": {"Si–Si": 3.82}, "lowest_mixture_of_other_formulas": [{"formula": "Yb3Os2Si3", "space_group": "Cmcm", "share_of_atoms": 0.667, "formation_energy_eV_per_atom": -0.681, "structure_is_by_analogy": true}, {"formula": "YbOs2Si2", "space_group": "I4/mmm", "share_of_atoms": 0.208, "formation_energy_eV_per_atom": -0.68, "structure_is_from": "the Materials Project"}, {"formula": "YbOs2", "space_group": "P6_3/mmc", "share_of_atoms": 0.125, "formation_energy_eV_per_atom": -0.218, "structure_is_from": "the Materials Project"}], "energy_above_that_mixture_meV_per_atom": 4}, "notes_on_the_results": {"notes": ["DFT reaches this structure both by itself and after a learned potential has taken the relaxation's first steps. No distortion of lower symmetry was looked for, except any that an order of spins or orbitals brings, so the crystal may be unstable against one.", "The values with spin–orbit coupling rest on a further run, with no atom moved. All the others leave it out. The states vary steeply with energy near the Fermi level, so their average can be far from the density at that level itself.", "Another structure of this formula, one built by analogy in space group Pnma, lies 16 meV per atom above the crystal.", "The relaxed crystal is itself among the listed phases, one built by analogy with a form of CeOsSi.", "This is the lowest state found from seven collinear starts. The list's distances and energies, per Yb, are from rougher runs with fewer k-points, on the structure relaxed from parallel spins. With the full k-points, and relaxed only where that promised a gain, this state lies 0.6 meV per Yb below parallel spins. Relaxing this order promised next to no gain, so its structure is the one to which the parallel start relaxed."]}, "run_times": {"relaxation_and_ground_state": ["The learned potential PET-MAD, first guess at the structure, which DFT may not use (6 atoms): 14 s on 4 vCPUs (AMD EPYC).", "r²SCAN single point, 17 runs: from 13 s (6 atoms, 294 k-points, light settings) to 2.8 min (12 atoms, 144 k-points, spin-polarised, light settings) on 4 vCPUs (Intel Xeon), summing to 14 min.", "r²SCAN single point, 2 runs (12 atoms, 150 k-points, spin-polarised, light settings): 13 to 26 s each on 16 vCPUs (Intel Xeon).", "r²SCAN relaxation, 2 runs (6 atoms, spin-polarised): 7 s (384 k-points, 2 steps) and 17 s (294 k-points, 7 steps) on 16 vCPUs (Intel Xeon).", "r²SCAN relaxation (6 atoms, 128 k-points, 5 steps): 14 s on 4 vCPUs (Intel Xeon).", "r²SCAN single point with band energies (6 atoms, 384 k-points, bands at 186 k-points): 17 s on 4 vCPUs (Intel Xeon).", "r²SCAN single point with density of states (6 atoms, 245 k-points, 1,960-point k-mesh for the density of states): 19 s on 4 vCPUs (Intel Xeon).", "r²SCAN+SOC single point with density of states (6 atoms, 245 k-points, 1,960-point k-mesh for the density of states): 16 s on 16 vCPUs (Intel Xeon).", "Together these used 80 vCPU-minutes."]}}